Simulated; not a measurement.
{"formula": "FeV2Se5", "space_group": "Cmcm", "property": "Bader charges", "method": {"name": "r²SCAN+rVV10, with Bader's analysis of the density", "program": "our DFT code", "known_error": "In our tests on over 100 crystals, our DFT code's and VASP's mean charges of an element differed by 0.01 e in the median, and by about 0.3 e at most, in perchlorates, where our DFT code's match a calculation with all the electrons."}, "notes": ["Sites are numbered by element in the order of the structure's list, and are given only where an element's atoms differ by 0.05 e or more.", "A Bader charge is not an oxidation state: in a salt it's usually smaller, and in an alloy it also counts how the atoms share the space.", "Our own script averages the atoms' charges, and gives any maximum of the density on a bond between two like atoms of a non-metal or metalloid to those atoms.", "Electrons between the atoms, as in an electride, count as an atom's unless the density has a maximum there.", "The remaining notes are on the crystal's structure and ground state.", "Without a U, r²SCAN+rVV10 can turn an insulating sulfide or selenide with moments into a metal, as r²SCAN did GaV₄S₈ in our tests, though most such metals had no gap in HSE06 either.", "r²SCAN+rVV10 can give a metal moments that are too large, or that the real one lacks, and can choose the wrong order."], "caution": "The crystal's structure or ground state is in some doubt; see the notes after the results.", "structure": {"cell": {"a": 3.387, "b": 12.892, "c": 15.434}, "sites": [["Fe", "4c", 0, 0.1903, 0.25], ["V", "8f", 0, 0.2809, 0.6019], ["Se", "4c", 0, 0.8198, 0.25], ["Se", "8f", 0, 0.0808, 0.1306], ["Se", "8f", 0, 0.3499, 0.0517]], "relaxed_in": "r²SCAN+rVV10", "starting_structure": "a calculated one, made by putting other elements into a structure from the Materials Project or the Crystallography Open Database and relaxing it with the learned potential PET-OMat"}, "values": {"mean_charges_e": {"Fe": 0.73, "V": 1.36, "Se": -0.69}, "charges_of_unlike_sites_e": {"Se1": -0.72, "Se2": -0.67, "Se3": -0.7}, "mean_basin_volumes_Å3": {"Fe": 11.7, "V": 9.9, "Se": 27.4}}, "ground_state": {"method": "r²SCAN+rVV10", "program": "our DFT code", "energy_above_hull_meV_per_atom": 59, "magnetic_order": "antiferromagnetic", "kind_of_order_is_decided_in_this_method": false}, "notes_on_the_results": {"notes": ["The remaining notes are on the crystal's structure and ground state.", "The magnetic order is undecided, since the lowest states are too close to rank with confidence."]}, "run_times": {"this_property": ["Our DFT code, r²SCAN+rVV10 single point with Bader charges (32 atoms, 162 k-points, spin-polarised): 3.0 min on 16 vCPUs (AMD EPYC)."]}}